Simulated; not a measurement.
{"formula": "Sc2Zn3In", "space_group": "Fmmm", "property": "Bader charges", "method": {"name": "r²SCAN, with Bader's analysis of the density", "program": "our DFT code", "known_error": "In our tests on over 100 crystals, our DFT code's and VASP's mean charges of an element differed by 0.01 e in the median, and by about 0.3 e at most, in perchlorates, where our DFT code's match a calculation with all the electrons."}, "notes": ["A Bader charge is not an oxidation state: in a salt it's usually smaller, and in an alloy it also counts how the atoms share the space.", "Our own script averages the atoms' charges, and gives any maximum of the density on a bond between two like atoms of a non-metal or metalloid to those atoms.", "Electrons between the atoms, as in an electride, count as an atom's unless the density has a maximum there."], "caution": "The crystal's structure or ground state is in some doubt; see the notes after the results.", "structure": {"cell": {"a": 6.476, "b": 8.898, "c": 15.395}, "sites": [["Sc", "8f", 0.25, 0.25, 0.25], ["Sc", "8g", 0.245, 0, 0], ["Zn", "8i", 0, 0, 0.1616], ["Zn", "16m", 0, 0.2425, 0.0804], ["In", "8i", 0, 0, 0.3343]], "relaxed_in": "r²SCAN", "starting_structure": "a calculated one from the Alexandria database"}, "values": {"mean_charges_e": {"Sc": 1.45, "Zn": -0.66, "In": -0.93}, "mean_basin_volumes_Å3": {"Sc": 12.5, "Zn": 19.9, "In": 26.3}}, "ground_state": {"method": "r²SCAN", "program": "our DFT code", "energy_above_hull_meV_per_atom": 24, "magnetic_order": "ferromagnetic"}, "notes_on_the_results": {"notes": ["The remaining notes are on the crystal's structure and ground state.", "DFT often gives a metal weak moments that the real one lacks, so this one's may not be real."]}, "run_times": {"this_property": ["Our DFT code, r²SCAN single point with Bader charges (12 atoms, 384 k-points, spin-polarised): 37 s on 16 vCPUs (AMD EPYC)."]}}